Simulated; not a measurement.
{"formula": "NaAlGe", "space_group": "P4/nmm", "property": "sound speeds, the Debye temperature, and rough estimates of the thermal conductivity", "method": {"name": "Christoffel's equation for sound, starting from the crystal as relaxed in LAK", "program": "VASP 6.6.1", "run_in": "LAK", "by_quantity": ["Debye temperature, longitudinal speed of sound, transverse speed of sound: LAK, from the elastic constants"], "in_general": "The elastic constants, from strained cells in the ground state's own method, give the speeds and the Debye temperature. Cahill's model gives the conductivity of a glass, and Slack's formula a rough one for the crystal, with no scattering calculated and the anharmonicity guessed from Poisson's ratio. In our test on 51 measured crystals, with r²SCAN's elastic constants, Slack's was typically off by a factor of 2.6, either way. The ground state's own program gives the stresses. Our own scripts fit the elastic constants to them, and apply the published formulas."}, "values": {"longitudinal_sound_speed_of_a_polycrystal_in_km/s": 4.92, "shear_sound_speed_of_a_polycrystal_in_km/s": 2.88, "Debye_mean_of_the_sound_speeds_in_km/s": 3.16, "highest_sound_speed_in_any_direction_in_km/s": 5.68, "lowest_sound_speed_in_any_direction_in_km/s": 2.43, "acoustic_impedance_of_a_polycrystal_in_MRayl": 15.8, "Debye_temperature_from_the_elastic_constants_in_K": 340, "least_lattice_thermal_conductivity_at_300_K_by_Cahill's_model_in_W/(m_K)": 0.72, "lattice_thermal_conductivity_at_300_K_by_Slack's_formula_in_W/(m_K)": null}, "structure": {"origin_choice": 2, "cell": {"a": 4.155, "c": 7.353}, "sites": [["Na", "2c", 0.25, 0.25, 0.3574], ["Al", "2a", 0.75, 0.25, 0], ["Ge", "2c", 0.25, 0.25, 0.7823]], "relaxed_in": "LAK", "starting_structure": "a measured one from the Crystallography Open Database"}, "notes_on_the_results": {"notes": ["Sound, from the elastic constants by VASP's LAK: in a polycrystal 4.92 km/s lengthwise and 2.88 in shear, from a bulk modulus of 42.4 GPa, a shear modulus of 26.5 GPa and a density of 3.21 g/cm³. Its acoustic impedance is 15.8 MRayl.", "The three waves' speeds in km/s are 5.68, 2.65 and 2.43 along a; 4.73, 2.65 and 2.65 along c. Over all directions they range from 2.43 to 5.68.", "Debye temperature: 340 K, from a mean speed of 3.16 km/s, which is over the single crystal's directions and weights the slowest waves most.", "Cahill's model gives 0.72 W/(m K) at 300 K for the conductivity that its lattice would have as a glass, which is roughly the least that it could have.", "In LAK it is a metal, whose electrons carry and scatter heat, so Slack's estimate is left out."]}, "run_times": {"this_calculation": ["The learned potential PET-OMat, finite-difference Hessian to precondition DFT's relaxation, 4 runs (6 atoms): 9 to 11 s each on 4 vCPUs (Intel Xeon), summing to 39 s.", "VASP, LAK relaxation in a fixed cell for the elastic constants, 2 runs (6 atoms, 2,304 k-points): 16 min (3 steps) and 18 min (4 steps) on 32 vCPUs (AMD EPYC).", "VASP, LAK relaxation in a fixed cell for the elastic constants, 2 runs (6 atoms, 2,304 k-points): 11 min (3 steps) and 14 min (4 steps) on 16 vCPUs (Intel Xeon).", "Together these used 25 vCPU-hours."]}}